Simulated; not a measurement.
{"material": "amorphous Si₈₇Al₇Ca₆ oxynitride with 76% N", "family": "silicate glasses and oxynitrides", "design": {"base": "Si", "second": "Al", "second_percent": 7, "third": "Ca", "third_percent": 6, "fourth": null, "fourth_percent": 0, "nitrogen": 76}, "nominal_atomic_percent": {"Al": 2.94, "Ca": 2.52, "N": 44.07, "O": 13.92, "Si": 36.55}, "method": "One cell of this glass, which learned potentials quenched from the melt and DFT then relaxed. One cell's values scatter about the glass's. Springs kept the hot anions from pairing. So fast a quench leaves more disorder than a real glass has, and the composition may really crystallise or unmix. VASP then calculated the cells in r²SCAN+rVV10 at one k-point, without spin. A cell counts as relaxed if no force is over 0.15 eV/Å. A learned potential proposes how the ions follow a strain or a field, and directions in which it slides are pinned. That can leave one cell's modulus a fifth too high. The moduli are Voigt's averages, an upper bound. Neighbours are counted within 1.32 times the cation's usual distance to its three nearest anions, and their means are over the cations. The mean bond length averages each kind of bond's median. The formation energy is from the elements' crystals and molecules, whose runs had their own cutoff and k-meshes, with no correction. The electrons' responses are plain r²SCAN's. The spectrum is of independent electrons on a finer mesh, with the empty bands raised by HSE06's shift. Tauc's line is fitted where α is 30,000 to 200,000 per cm, and no gap is given where it ends well below the cells' lowest transitions. The index is at 633 nm, from ε∞ in a finite field, with that spectrum's dispersion.", "check_against_measurements": {"summary": "Against measurements on dense films and bulk glasses of oxides and oxynitrides, this method's mean error, and its root-mean-square error in a change, were: density 1% low and 5% (45 cases); Young's modulus 18% low and 21% (29 cases); index 1% high and 3% (34 cases); dielectric constant κ 3% low and 37% (76 cases); Tauc gap 13% low and 23% (31 cases, and 1 with no value). Over amorphous materials of all sorts, they were 1% high and 2% for 50 bond lengths, and 1% high and 13% for 53 coordination numbers. No formation energy or thermal conductivity was compared.", "properties": {"density": {"bar": "met", "least_change_taken_as_resolved": "12%"}, "Young's modulus": {"bar": "missed, with an error in a change of 21% (23% among films), against a bar of 11% and 64% for predicting no change", "least_change_taken_as_resolved": "26%"}, "refractive index": {"bar": "missed, with an error in a change of 4.1% among films, against a bar of 3.5% and 19% for predicting no change", "least_change_taken_as_resolved": "7%"}, "dielectric constant κ": {"bar": "missed, with an error in a change of 37% (45% among films), against a bar of 15% and 90% for predicting no change", "least_change_taken_as_resolved": "45%"}, "Tauc gap": {"bar": "missed, with an error in a change of 23%, against a bar of 9% and 39% for predicting no change", "least_change_taken_as_resolved": "26%"}, "mean bond length": {"bar": "missed, with an error in a change of 2.7% among films, against a bar of 2% and 22% for predicting no change", "least_change_taken_as_resolved": "4%"}, "mean coordination number": {"bar": "missed, with an error in a change of 13% (15% among films), against a bar of 10% and 69% for predicting no change", "least_change_taken_as_resolved": "17%"}}}, "atoms_in_the_cell": {"Al": 3, "Ca": 3, "N": 45, "O": 14, "Si": 37}, "density_g_per_cm3": 2.922, "youngs_modulus_gpa": 199.151, "mean_coordination": 4.093, "mean_bond_length_angstrom": 1.806, "formation_energy_ev_per_atom": -1.503, "static_dielectric_constant": 9.285, "refractive_index": 1.929, "tauc_gap_ev": 4.452, "bulk_modulus_gpa": 122.486, "shear_modulus_gpa": 81.021, "electronic_dielectric_constant": 3.62, "hse06_gap_between_levels_at_gamma_ev": 3.754, "failures": [], "structure_from_the_learned_potential": {"cubic_cell_side_angstrom": 10.611, "positions_angstrom": {"Al": [[7.552, 0.227, 6.141], [3.059, 3.516, 4.015], [5.751, 3.817, 9.96]], "Ca": [[8.964, 3.5, 0.3], [0.287, 2.256, 7.337], [0.508, 6.638, 2.487]], "N": [[7.929, 1.805, 7.011], [9.457, 8.168, 8.843], [2.748, 9.773, 4.259], [6.519, 0.093, 0.699], [10.528, 10.295, 10.464], [4.16, 5.032, 3.99], [10.305, 2.937, 3.624], [2.798, 5.445, 7.382], [0.89, 0.667, 5.68], [4.02, 9.277, 1.841], [4.079, 2.837, 10.509], [9.047, 9.615, 2.152], [10.437, 4.204, 6.261], [10.223, 7.426, 0.602], [8.121, 0.055, 9.12], [10.364, 5.561, 8.645], [6.929, 7.154, 8.001], [9.124, 6.782, 6.409], [8.746, 9.505, 6.671], [1.766, 1.412, 9.142], [6.651, 5.556, 10.403], [1.745, 6.894, 9.349], [7.777, 4.592, 7.082], [3.896, 8.178, 7.642], [7.865, 3.155, 4.54], [2.654, 9.371, 9.801], [0.412, 10.048, 7.861], [7.974, 8.239, 4.275], [2.387, 0.749, 0.906], [10.609, 9.086, 4.528], [5.572, 0.228, 6.387], [7.011, 5.784, 4.517], [3.736, 2.754, 7.613], [5.38, 4.735, 8.446], [1.245, 9.077, 1.945], [9.437, 5.553, 3.953], [5.05, 5.848, 6.312], [3.122, 0.014, 7.177], [5.089, 7.806, 4.148], [2.491, 2.81, 2.509], [6.644, 7.307, 1.949], [1.579, 4.832, 4.153], [8.547, 0.44, 4.52], [0.245, 2.434, 0.917], [7.609, 4.465, 2.025]], "O": [[2.724, 7.171, 2.998], [4.553, 7.218, 9.934], [6.919, 8.407, 10.17], [0.659, 0.729, 3.006], [3.459, 1.802, 5.179], [9.538, 2.322, 9.077], [8.219, 1.615, 2.231], [4.699, 1.332, 2.169], [5.364, 10.067, 8.901], [5.689, 3.006, 6.054], [6.426, 9.946, 2.972], [2.776, 7.099, 5.387], [7.026, 2.614, 9.647], [1.88, 3.941, 9.229]], "Si": [[1.984, 10.442, 8.506], [4.655, 1.761, 6.442], [4.183, 4.418, 7.352], [7.38, 3.16, 6.188], [10.329, 9.069, 1.069], [6.451, 5.611, 7.453], [3.203, 7.846, 9.258], [9.059, 9.516, 3.92], [6.193, 7.057, 9.647], [8.841, 1.961, 3.777], [2.51, 0.346, 5.547], [2.577, 9.704, 0.921], [10.537, 7.079, 9.594], [5.362, 6.073, 4.6], [7.77, 0.093, 1.879], [4.625, 9.811, 7.455], [1.531, 5.378, 8.567], [10.596, 4.365, 4.606], [3.611, 6.817, 6.731], [7.021, 5.863, 1.38], [8.082, 1.761, 8.716], [10.47, 9.974, 6.172], [3.449, 2.028, 1.33], [1.168, 9.905, 3.506], [2.956, 2.686, 9.192], [0.882, 1.173, 0.059], [0.837, 2.278, 2.476], [8.482, 7.956, 7.47], [6.564, 8.198, 3.292], [7.926, 4.611, 3.638], [2.756, 5.999, 4.166], [9.466, 5.227, 7.146], [6.727, 9.958, 9.799], [9.699, 9.859, 8.992], [8.47, 6.706, 4.845], [5.248, 10.465, 1.831], [3.663, 8.521, 3.41]]}}, "structure_relaxed_by_dft": {"cubic_cell_side_angstrom": 10.598, "positions_angstrom": {"Al": [[7.528, 0.219, 6.145], [3.072, 3.488, 4.022], [5.747, 3.811, 9.959]], "Ca": [[9.034, 3.632, 0.196], [0.295, 2.234, 7.314], [0.493, 6.66, 2.52]], "N": [[7.919, 1.804, 7.012], [9.465, 8.158, 8.831], [2.749, 9.761, 4.241], [6.497, 0.1, 0.704], [10.511, 10.287, 10.446], [4.166, 5.007, 3.978], [10.296, 2.929, 3.648], [2.783, 5.432, 7.363], [0.888, 0.646, 5.628], [4.012, 9.257, 1.826], [4.079, 2.828, 10.507], [9.021, 9.597, 2.142], [10.442, 4.202, 6.276], [10.201, 7.404, 0.615], [8.105, 0.063, 9.122], [10.339, 5.532, 8.664], [6.914, 7.147, 8.003], [9.12, 6.77, 6.42], [8.725, 9.492, 6.683], [1.754, 1.415, 9.127], [6.632, 5.55, 10.397], [1.736, 6.884, 9.322], [7.766, 4.587, 7.071], [3.884, 8.17, 7.619], [7.856, 3.151, 4.537], [2.642, 9.363, 9.774], [0.395, 10.064, 7.829], [7.962, 8.226, 4.278], [2.373, 0.75, 0.898], [10.591, 9.059, 4.508], [5.559, 0.222, 6.376], [7.01, 5.774, 4.501], [3.735, 2.744, 7.613], [5.376, 4.72, 8.438], [1.242, 9.063, 1.937], [9.442, 5.546, 3.976], [5.041, 5.844, 6.308], [3.111, 0.019, 7.161], [5.085, 7.788, 4.133], [2.48, 2.784, 2.523], [6.653, 7.298, 1.943], [1.583, 4.812, 4.148], [8.542, 0.434, 4.537], [0.242, 2.465, 0.911], [7.69, 4.482, 2.004]], "O": [[2.721, 7.149, 2.972], [4.539, 7.215, 9.925], [6.918, 8.407, 10.16], [0.609, 0.721, 2.969], [3.454, 1.807, 5.171], [9.557, 2.306, 9.06], [8.203, 1.61, 2.251], [4.684, 1.321, 2.19], [5.341, 10.067, 8.899], [5.681, 3.001, 6.046], [6.414, 9.932, 2.978], [2.767, 7.082, 5.359], [7.057, 2.644, 9.653], [1.893, 3.94, 9.227]], "Si": [[1.971, 10.431, 8.493], [4.643, 1.757, 6.445], [4.175, 4.409, 7.348], [7.368, 3.156, 6.183], [10.309, 9.059, 1.062], [6.438, 5.606, 7.446], [3.192, 7.839, 9.236], [9.04, 9.5, 3.911], [6.18, 7.057, 9.65], [8.833, 1.954, 3.786], [2.509, 0.34, 5.526], [2.564, 9.691, 0.912], [10.525, 7.065, 9.593], [5.361, 6.054, 4.593], [7.758, 0.099, 1.865], [4.612, 9.803, 7.448], [1.522, 5.362, 8.55], [10.598, 4.358, 4.617], [3.595, 6.803, 6.711], [7.028, 5.856, 1.377], [8.083, 1.761, 8.714], [10.444, 9.952, 6.142], [3.438, 2.019, 1.339], [1.163, 9.903, 3.497], [2.956, 2.673, 9.189], [0.863, 1.187, 0.055], [0.82, 2.285, 2.477], [8.468, 7.945, 7.475], [6.56, 8.184, 3.293], [7.947, 4.608, 3.634], [2.759, 5.974, 4.141], [9.448, 5.213, 7.151], [6.71, 9.956, 9.794], [9.679, 9.853, 8.969], [8.465, 6.7, 4.857], [5.235, 10.446, 1.836], [3.659, 8.5, 3.394]]}}, "run_times": ["melt and quench on the learned potential PET-MAD-S 1.6 (with VASP's single points, to correct its pressure), 6 runs (98 to 102 atoms): 5,792 to 11,791 s each on 4 vCPUs (AMD EPYC).", "r²SCAN+rVV10 relaxation in VASP, 6 runs (98 to 102 atoms): 163 to 736 s each on 16 vCPUs (AMD EPYC, Intel Xeon).", "r²SCAN response to a field in VASP, 4 runs (98 to 102 atoms): 431 to 1,408 s each on 16 vCPUs (AMD EPYC, Intel Xeon).", "r²SCAN+rVV10 force constants in VASP, 4 runs (98 to 102 atoms): 517 to 703 s each on 16 vCPUs (AMD EPYC, Intel Xeon).", "r²SCAN+rVV10 elastic constants in VASP, 6 runs (98 to 102 atoms): 741 to 1,316 s each on 16 vCPUs (AMD EPYC, Intel Xeon).", "HSE06 levels in VASP, 4 runs (98 to 102 atoms): 126 to 173 s each on 16 vCPUs (AMD EPYC).", "r²SCAN optical spectrum in VASP, 4 runs (98 to 102 atoms): 423 to 564 s each on 16 vCPUs (AMD EPYC, Intel Xeon)."]}